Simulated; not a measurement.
{"formula": "Fe4B3", "space_group": "Pnma", "property": "orbital make-up of the electronic states", "method": {"name": "r²SCAN, with Löwdin's projections of the states", "program": "our DFT code", "known_error": "In our tests on 61 crystals, our DFT code and VASP agreed within 0.05 eV on a centre and 1 point on a share nine times in ten, but another choice of orbitals often changes a share by 10 to 60% of itself, and typically moves a centre by 0.1 eV, or by 0.3 for an early metal's d and 0.7 for a metal's p."}, "notes": ["Our DFT code projects the states on free atoms' orbitals, made orthogonal by Löwdin's method, and our own script averages over energy, so counts and shares are approximate.", "A shell's centre is the mean energy of the middle 80% of its filled states, over all its element's atoms, and its marks are the means around their 10% and 90% points. Its count includes its share of the bonds, so a formally empty shell has one too.", "Energies are from the Fermi level, and states are counted down to −12 eV, or −17 for B 2p. A shell may have gaps between its marks, so its centre is a mean and needn't be a level. Weight in a distant band can pull a mark far out, and the centre too.", "Densities of states are of both spins, and are converged to about 5%, except beside narrow peaks and in dips. Those at the Fermi level are averaged over about 0.1 eV, so beside a steep edge they take in its tail.", "The rest of the states lies in shells that aren't named, such as most elements' outer s, or in no orbital, as between the atoms. Most metals' empty p shells aren't projected on, so their neighbours' counts and shares take in part of that weight.", "The remaining notes are on the crystal's structure and ground state.", "r²SCAN puts the magnetic metals Cr, Fe and Co too low in energy beside many of their compounds, so one that has been made can seem unstable, most of all where that element is among its competing phases.", "r²SCAN can give a metal moments that are too large, or that the real one lacks, and can choose the wrong order."], "structure": {"cell": {"a": 12.253, "b": 2.937, "c": 6.695}, "sites": [["Fe", "4c", 0.0484, 0.25, 0.2498], ["Fe", "4c", 0.1273, 0.25, 0.6579], ["Fe", "4c", 0.3022, 0.25, 0.8746], ["Fe", "4c", 0.3469, 0.25, 0.4797], ["B", "4c", 0.0226, 0.25, 0.9384], ["B", "4c", 0.239, 0.25, 0.1736], ["B", "4c", 0.4629, 0.25, 0.9797]], "relaxed_in": "r²SCAN", "starting_structure": "a guess, made by putting other elements into another crystal's structure, and relaxing or resizing it with learned potentials"}, "values": {"filled_shells": {"Fe 3d": {"electrons_per_atom": 6.7, "centre_eV": -3.18, "lower_mark_eV": -5.8, "upper_mark_eV": -1.1}, "B 2p": {"electrons_per_atom": 2.8, "centre_eV": -5.35, "lower_mark_eV": -9.5, "upper_mark_eV": -2.1}}, "states_at_the_fermi_level_per_eV_per_atom": 0.42, "mean_states_per_eV_per_atom_in_ranges_from_the_fermi_level": {"−1.5 to 0 eV": 0.42, "−0.3 to 0 eV": 0.46, "0 to 0.3 eV": 0.41, "0 to 1.5 eV": 0.71}, "shares_at_the_fermi_level_percent": {"Fe 3d": 81, "B 2p": 14, "the rest": 5}, "states_at_the_fermi_level_per_eV_per_atom_of_its_element": {"Fe 3d": 0.59, "B 2p": 0.14}}, "ground_state": {"method": "r²SCAN", "program": "our DFT code", "energy_above_hull_meV_per_atom": 15, "magnetic_order": "ferromagnetic"}, "notes_on_the_results": {"notes": ["Within 1.5 eV of the Fermi level the density of states, per eV and atom and averaged over about 0.1 eV, is highest (1.11) at +1.35 eV. Within 1.5 eV of the Fermi level it is lowest (0.27) at −0.70 eV."]}, "run_times": {"this_property": ["Our DFT code, r²SCAN single point with density of states (28 atoms, 216 k-points, 1,320-point k-mesh for the density of states, spin-polarised): 6.1 min on 16 vCPUs (Intel Xeon)."]}}